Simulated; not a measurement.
{"subject": "A step of wet etching: the Ga–N bond of [Ga(OH)₃–NH₂]⁻, attacked in water by H₃PO₄, with 3 further water molecules", "context": "The cluster is a free molecule that stands for one site of GaN in an alkali, with no lattice to hold it. A metal starts with at most four neighbours here, fewer than it has in many solids, and so may react far more easily than its film. Its levels include its uptake of water, which is taken to be fast, so they aren't like for like with a nonmetal's. It can take up only the case's own few waters, which it shares with any second metal, so it may still have too few. The etchant is met in hot phosphoric acid. Clusters and etchants are crossed systematically, so this needn't be a workable etch, and one step's rate isn't a film's etch rate.", "cluster_smiles": "[OH][Ga-:1]([OH])([OH])[NH2:2]", "etchant_smiles": "[OH:3]P(O)(O)=O", "numbered_atoms": "1 is the centre, 2 leaves it, and 3 or an atom like it attacks. Protons on N, O, S and halogens are free to move, so the names are of the starting forms.", "total_charge": -1, "method": {"search": "A learned potential (OrbMol-v2), with a correction for the solvent that we fitted to DFT, searched at random for the complexes, intermediates and saddles, with protons passing directly or by way of the other molecules. It kept only paths on which the named etchant breaks the named bond, though a water may bind the centre too, and which leave the cluster's other bonds whole. So an attack by another of the molecules, on another bond or on a capping group may be faster. Most of that search ran on a quicker network that we taught to copy the potential, which then refined the lowest. A second search tried more of the waters on each metal, and other ways of sharing them and their protons, at the minima and saddles of the likelier paths, and a third did so again at those that then seemed to decide the barrier. DFT converged those that seemed clearly lower, and ωB97M-V chose among them. B3LYP-D4 binds each of a metal's ligands about 10 kJ/mol more weakly than ωB97M-V. That, and its liking for H₃O⁺, were then allowed for in choosing those forms, the paths and the side wells. All structures are closed shells, so no path by way of radicals, or of the solid's own electrons and holes, was searched.", "structures_and_vibrations": "B3LYP-D4 in PySCF, in a C-PCM continuum of water with SMD's radii (but at least 2 Å for metals), then converged the lowest candidates, followed each saddle downhill to both its ends by relaxations in short steps, and gave the vibrations, by differences of its forces. Its basis is def2-SVP on H to F, and def2-TZVP on heavier atoms without the main groups' f functions, with diffuse functions on N, chalcogens and halogens. Every structure, vibration and energy here is from DFT or beyond. ", "energies": "Final energies are single points by PySCF, in the def2-TZVPD basis with density fitting, in SMD's continuum of water at 25 °C, with SMD18's radii for Br and I and at least 2 Å for each metal. Elements past Kr have def2's scalar-relativistic core potentials, and there is no other relativity, no spin–orbit coupling and no counterpoise correction. The second continuum is C-PCM, with 1.2 times the van der Waals radii (1.32 Å for H, and at least 2.4 Å for metals) and no surface tensions. The values in a vacuum are on the same structures. There most ions with two or more negative charges don't bind their last electrons, which only the basis holds in. CCSD(T) is a composite estimate of its basis limit in a vacuum, with ωB97M-V's solvation energy added: Hartree–Fock in quadruple zeta, MP2's correlation extrapolated from triple and quadruple zeta (both by PySCF), and Psi4's DLPNO-CCSD(T) less its local MP2 in triple zeta, with its normal cut-offs, but for a tight one on pairs and looser ones on triples. The bases are jun-cc-pV(n+d)Z for H, B to F and Al to Cl, cc-pwCVnZ for the d block, and aug-cc-pwCVnZ less its highest diffuse shell for the heavier p block, with core potentials from Cu on. The d block's outer cores and the heavier p block's d shells are correlated, and other cores are frozen. On 14 small reactions of ours, the local approximation was 0.014 eV (0.6% of their mean size) from canonical CCSD(T) on average, and at most 0.04 eV (3%), and bound every complex a little too weakly.", "charges_and_bond_orders": "Charges, Wiberg's bond orders (both in intrinsic atomic orbitals) and frontier levels are ωB97M-V's in SMD. Atoms are numbered by their lines in that point's own structure, and angles are in degrees.", "free_energies": "A free energy adds to each method's energy the zero-point and thermal terms of a rigid rotor and harmonic oscillator, with Grimme's free-rotor entropy for soft modes, at 1 mol/L. Each state is the lowest arrangement that was found for it, with no symmetry number or entropy of conformers, so values are for one bond. Changes of conformer and of hydrogen bonds, the moves of protons away from an intermediate's centre or within the reactants' and products' complexes, and a metal's uptake of water are all taken to be fast.", "barriers_and_rates": "The barrier is the largest rise in free energy along the path, from the separate reactants, their complex, or any intermediate that is reached before that rise's top. B3LYP-D4, with estimated thermal terms, judges which minima off the path are so reached. But where such a minimum seemed deep enough to raise the barrier, and its way in lay within about 30 kJ/mol of that top, ωB97M-V at 25 °C settles it for all methods. Every method's barrier is along the path that is lowest by ωB97M-V, which needn't be its own lowest. Rates are Eyring's, with no tunnelling or recrossing. The continuum is that of pure water at 25 °C at every temperature, which is a rough stand-in for a hot or concentrated bath, and its own entropy is counted in the energy. Bringing molecules together costs a gas's entropy here, so a barrier from the separate reactants probably grows too fast with temperature, by roughly 15 kJ/mol in 100 K, and these rates give no reliable activation energy."}, "known_errors": "These calculations missed their check against measurements, in every method. On 31 measured rates of molecules in water, ωB97M-V's barriers are 13 kJ/mol (17%) off on average, which is over a hundredfold in rate. It orders 49 of 53 clearly different pairs of molecules' rates rightly, but its differences are about as far off as the measured ones are large. Against 19 etch rates of Si, Ge and their compounds, each taken as one site's barrier, it's 27 kJ/mol (30%) off, and orders only 16 of 21 clear pairs rightly, so it doesn't predict selectivities. Its 22 activation energies are 30 kJ/mol (51%) too low on average. No molecule tested an oxidation, fluoride's attack on Si, or any bond of Si or Ge but Si–O, and nothing tested HfO₂, ZrO₂, a low-k film or any III–V compound but AlN. For metals, ωB97M-V's barriers are 15 kJ/mol (29%) too low on average for eight exchanges on dissolved Al and Ga. Against nine etch rates of metals' oxides they are 44 (54%) too low, and order only 8 of 14 clear pairs rightly. In our own tests, three new searches in place of the one, with an earlier and less thorough way of following them up, moved 102 barriers by 4 kJ/mol (6%) on average, 13 of them by over 10, and by at most 26. Converging and vibrating the structures again in a triple-zeta basis on every atom moved 21 smaller cases' barriers by 1.2 kJ/mol (1.4%) on average, and by at most 4. The forces leave out the grid's response. Adding it, on a finer grid, moved 34 structures' free energies by 0.3 kJ/mol on average (0.4% of a typical barrier), and by at most 3.", "separate_reactants": {"about": "The zero of every level is the cluster alone at 1 mol/L, and the etchant together with its waters at 1 mol/L, each in the continuum. Its metal has taken up no more water there, so the other levels include any that it then binds.", "cluster": {"centre": "Ga2", "centre's_charge": 1.28, "centre's_neighbours": [{"atoms": "Ga2–N1", "group": "NH₂, which leaves", "length_ang": 1.895, "bond_order": 0.75, "charge": -1.07, "hydrogen_bonds_accepted": 0}, {"atoms": "Ga2–O3", "group": "OH", "length_ang": 1.881, "bond_order": 0.62, "charge": -0.98, "hydrogen_bonds_accepted": 0, "angle_from_the_leaving_atom": 112}, {"atoms": "Ga2–O4", "group": "OH", "length_ang": 1.887, "bond_order": 0.61, "charge": -0.98, "hydrogen_bonds_accepted": 0, "angle_from_the_leaving_atom": 119}, {"atoms": "Ga2–O5", "group": "OH", "length_ang": 1.885, "bond_order": 0.62, "charge": -0.98, "hydrogen_bonds_accepted": 0, "angle_from_the_leaving_atom": 106}], "highest_filled_eV": -9.081, "lowest_empty_eV": 0.634}, "etchant_with_its_waters": {"molecules": "H₃PO₄ + 3 H₂O", "highest_filled_eV": -11.023, "imaginary_modes_counted_as_real_per_cm": ["14i"]}}, "mechanism": "binding first: the metal takes a new group, beside its waters or in place of one, and the bond breaks afterwards", "lowest_path_found": [{"point": "the reactants' complex", "molecules": "GaH₆NO₃ + H₂PO₄⁻ + 3 H₂O", "free_energy_at_25_C_kJ_per_mol": {"ωB97M-V": -83.6, "PBE0-D3(BJ)": -95.6, "r²SCAN-D4": -96.8, "LC-ωPBE-D3(BJ)": -88.5, "ωB97M-V in C-PCM": -86.3}, "energy_without_thermal_terms_by_ωB97M-V_kJ_per_mol": -163.8, "centre": "Ga2", "centre's_charge": 1.36, "centre's_neighbours": [{"atoms": "Ga2–N5", "group": "NH₃, which leaves", "length_ang": 1.992, "bond_order": 0.49, "charge": -0.79, "hydrogen_bonds_accepted": 0}, {"atoms": "Ga2–O1", "group": "OH", "length_ang": 1.841, "bond_order": 0.67, "charge": -0.92, "hydrogen_bonds_accepted": 1, "angle_from_the_leaving_atom": 110}, {"atoms": "Ga2–O3", "group": "OH", "length_ang": 1.842, "bond_order": 0.71, "charge": -0.94, "hydrogen_bonds_accepted": 0, "angle_from_the_leaving_atom": 105}, {"atoms": "Ga2–O4", "group": "OH", "length_ang": 1.877, "bond_order": 0.58, "charge": -0.84, "hydrogen_bonds_accepted": 2, "angle_from_the_leaving_atom": 106}]}, {"point": "saddle 1", "what": "Between the two ends of its descents, Ga2–O10 forms.", "unstable_mode_per_cm": "77i", "that_mode_mostly_changes": ["Ga2–O10"], "free_energy_at_25_C_kJ_per_mol": {"ωB97M-V": -74.5, "PBE0-D3(BJ)": -80.6, "r²SCAN-D4": -87.1, "LC-ωPBE-D3(BJ)": -75.9, "ωB97M-V in C-PCM": -80.6}, "energy_without_thermal_terms_by_ωB97M-V_kJ_per_mol": -157.2, "centre": "Ga2", "centre's_charge": 1.32, "centre's_neighbours": [{"atoms": "Ga2–N5", "group": "NH₃, which leaves", "length_ang": 2.04, "bond_order": 0.44, "charge": -0.78, "hydrogen_bonds_accepted": 0}, {"atoms": "Ga2–O1", "group": "OH", "length_ang": 1.854, "bond_order": 0.65, "charge": -0.9, "hydrogen_bonds_accepted": 1, "angle_from_the_leaving_atom": 97}, {"atoms": "Ga2–O3", "group": "OH", "length_ang": 1.836, "bond_order": 0.73, "charge": -0.95, "hydrogen_bonds_accepted": 0, "angle_from_the_leaving_atom": 99}, {"atoms": "Ga2–O4", "group": "OH", "length_ang": 1.883, "bond_order": 0.56, "charge": -0.84, "hydrogen_bonds_accepted": 2, "angle_from_the_leaving_atom": 99}, {"atoms": "Ga2–O10", "group": "O(P)", "length_ang": 2.68, "bond_order": 0.15, "charge": -1.02, "hydrogen_bonds_accepted": 1, "angle_from_the_leaving_atom": 170}]}, {"point": "intermediate 1", "what": "an intermediate with the bond whole, and a new group other than water on the metal", "molecules": "GaH₆PNO₆⁻ + 4 H₂O", "free_energy_at_25_C_kJ_per_mol": {"ωB97M-V": -101.1, "PBE0-D3(BJ)": -109.8, "r²SCAN-D4": -110.6, "LC-ωPBE-D3(BJ)": -104.4, "ωB97M-V in C-PCM": -102.8}, "energy_without_thermal_terms_by_ωB97M-V_kJ_per_mol": -184.2, "centre": "Ga2", "centre's_charge": 1.36, "centre's_neighbours": [{"atoms": "Ga2–N5", "group": "NH₃, which leaves", "length_ang": 1.986, "bond_order": 0.49, "charge": -0.79, "hydrogen_bonds_accepted": 0}, {"atoms": "Ga2–O3", "group": "OH", "length_ang": 1.849, "bond_order": 0.67, "charge": -0.89, "hydrogen_bonds_accepted": 1, "angle_from_the_leaving_atom": 109}, {"atoms": "Ga2–O4", "group": "OH", "length_ang": 1.849, "bond_order": 0.66, "charge": -0.89, "hydrogen_bonds_accepted": 1, "angle_from_the_leaving_atom": 108}, {"atoms": "Ga2–O9", "group": "O(P)", "length_ang": 1.849, "bond_order": 0.61, "charge": -0.99, "hydrogen_bonds_accepted": 0, "angle_from_the_leaving_atom": 112}]}, {"point": "saddle 2", "what": "Between the two ends of its descents, Ga2–N5 breaks.", "unstable_mode_per_cm": "127i", "that_mode_mostly_changes": ["Ga2–N5"], "free_energy_at_25_C_kJ_per_mol": {"ωB97M-V": -70.5, "PBE0-D3(BJ)": -74.9, "r²SCAN-D4": -81.8, "LC-ωPBE-D3(BJ)": -70.1, "ωB97M-V in C-PCM": -85.3}, "energy_without_thermal_terms_by_ωB97M-V_kJ_per_mol": -141.3, "centre": "Ga2", "centre's_charge": 1.31, "centre's_neighbours": [{"atoms": "Ga2–N5", "group": "NH₃, which leaves", "length_ang": 3.004, "bond_order": 0.1, "charge": -0.84, "hydrogen_bonds_accepted": 1}, {"atoms": "Ga2–O3", "group": "OH", "length_ang": 1.846, "bond_order": 0.69, "charge": -0.94, "hydrogen_bonds_accepted": 0, "angle_from_the_leaving_atom": 78}, {"atoms": "Ga2–O4", "group": "OH", "length_ang": 1.871, "bond_order": 0.57, "charge": -0.86, "hydrogen_bonds_accepted": 2, "angle_from_the_leaving_atom": 71}, {"atoms": "Ga2–O9", "group": "O(P)", "length_ang": 1.9, "bond_order": 0.53, "charge": -0.98, "hydrogen_bonds_accepted": 0, "angle_from_the_leaving_atom": 174}, {"atoms": "Ga2–O11", "group": "OH", "length_ang": 1.859, "bond_order": 0.63, "charge": -0.89, "hydrogen_bonds_accepted": 1, "angle_from_the_leaving_atom": 81}]}, {"point": "the products' complex", "molecules": "GaH₄PO₇²⁻ + NH₄⁺ + 3 H₂O", "free_energy_at_25_C_kJ_per_mol": {"ωB97M-V": -97.5, "PBE0-D3(BJ)": -106.1, "r²SCAN-D4": -110.2, "LC-ωPBE-D3(BJ)": -101.1, "ωB97M-V in C-PCM": -99.7}, "energy_without_thermal_terms_by_ωB97M-V_kJ_per_mol": -180.1, "centre": "Ga2", "centre's_charge": 1.35, "centre's_neighbours": [{"atoms": "Ga2–N5", "group": "NH₄, which leaves", "length_ang": 3.601, "bond_order": 0, "charge": -0.62, "hydrogen_bonds_accepted": 0}, {"atoms": "Ga2–O1", "group": "OH", "length_ang": 1.853, "bond_order": 0.66, "charge": -0.9, "hydrogen_bonds_accepted": 1}, {"atoms": "Ga2–O3", "group": "OH", "length_ang": 1.861, "bond_order": 0.64, "charge": -0.91, "hydrogen_bonds_accepted": 1}, {"atoms": "Ga2–O4", "group": "OH", "length_ang": 1.859, "bond_order": 0.63, "charge": -0.89, "hydrogen_bonds_accepted": 1}, {"atoms": "Ga2–O10", "group": "O(P)", "length_ang": 1.875, "bond_order": 0.55, "charge": -1.0, "hydrogen_bonds_accepted": 0}]}], "barrier": {"at_25_C_kJ_per_mol": {"ωB97M-V": 30.6, "PBE0-D3(BJ)": 34.9, "r²SCAN-D4": 28.8, "LC-ωPBE-D3(BJ)": 34.3, "ωB97M-V in C-PCM": 17.6}, "range_over_the_methods_kJ_per_mol": 17.3, "that_range_as_percent_of_ωB97M-V's_barrier": 57, "by_ωB97M-V_it_runs": "from intermediate 1 to saddle 2", "its_parts_by_ωB97M-V_kJ_per_mol": {"energy_in_a_vacuum": -15.6, "the_continuum": 58.6, "zero_point_energy": -10.7, "thermal_enthalpy": 1.0, "minus_T_times_entropy": -2.7}, "the_same_rise_by_the_structures'_B3LYP-D4_kJ_per_mol": 38.1}, "rates": [{"celsius": 25, "barrier_by_ωB97M-V_kJ_per_mol": 30.6, "log10_of_the_rate_per_second_with_1_mol_per_L_of_etchant": {"ωB97M-V": 7.4, "PBE0-D3(BJ)": 6.7, "r²SCAN-D4": 7.7, "LC-ωPBE-D3(BJ)": 6.8, "ωB97M-V in C-PCM": 9.7}}, {"celsius": 80, "barrier_by_ωB97M-V_kJ_per_mol": 30.4, "log10_of_the_rate_per_second_with_1_mol_per_L_of_etchant": {"ωB97M-V": 8.4, "PBE0-D3(BJ)": 7.7, "r²SCAN-D4": 8.6, "LC-ωPBE-D3(BJ)": 7.8, "ωB97M-V in C-PCM": 10.3}}, {"celsius": 160, "barrier_by_ωB97M-V_kJ_per_mol": 30.3, "log10_of_the_rate_per_second_with_1_mol_per_L_of_etchant": {"ωB97M-V": 9.3, "PBE0-D3(BJ)": 8.8, "r²SCAN-D4": 9.5, "LC-ωPBE-D3(BJ)": 8.9, "ωB97M-V in C-PCM": 10.9}}], "net_reaction": {"about": "That bond's reaction with the neutral reagent, between separate molecules in the continuum with no explicit water, each at 1 mol/L but for water, which is pure. Against eight measured equilibria, ωB97M-V's net reactions are 28 kJ/mol (109%) too favourable for the four in which HF replaces a borate's OH, and 6 (47%) off on average for the rest.", "smiles": "O=P(O)(O)O + [NH2][Ga-]([OH])([OH])[OH] >> N + O=P(O)(O)[O][Ga-]([OH])([OH])[OH]", "free_energy_at_25_C_kJ_per_mol": {"ωB97M-V": -103.8, "PBE0-D3(BJ)": -106.7, "r²SCAN-D4": -109.9, "LC-ωPBE-D3(BJ)": -105.7, "CCSD(T)": -102.4, "ωB97M-V in C-PCM": -117.5}, "energy_without_thermal_terms_by_ωB97M-V_kJ_per_mol": -126.1}, "starts_in_the_search": 10323, "series": ["[M(OH)₃–NH₂]⁻, in which what changes is the element M", "[Ga(OH)₃–NH₂]⁻ with each etchant"], "structures_ang": {"the separate cluster": ["N -1.449 0.869 -0.218", "Ga 0.121 -0.171 -0.019", "O 0.009 -1.823 -0.913", "O 1.743 0.442 -0.763", "O 0.337 -0.415 1.838", "H -1.610 1.182 -1.177", "H -1.454 1.707 0.367", "H -0.821 -2.273 -0.698", "H 1.946 1.335 -0.451", "H 1.178 -0.852 2.033"], "the reactants' complex": ["O -0.079 0.604 1.623", "Ga -1.296 -0.536 0.844", "O -2.048 -1.739 2.019", "O -0.475 -1.331 -0.645", "N -2.839 0.505 0.134", "O 3.091 0.738 -0.487", "P 1.915 1.364 -1.376", "O 2.559 2.168 -2.459", "O 1.184 0.118 -2.067", "O 0.927 2.070 -0.464", "O 2.319 -0.668 1.611", "O 1.508 -2.954 0.255", "O -1.549 2.568 -1.391", "H 0.278 1.205 0.923", "H -1.375 -2.296 2.438", "H -1.103 -1.784 -1.228", "H -3.450 -0.065 -0.460", "H -3.420 0.889 0.886", "H 2.795 0.203 0.318", "H 1.430 -0.240 1.739", "H 0.541 -0.403 -1.489", "H -2.486 1.301 -0.436", "H 2.104 -1.545 1.216", "H 0.739 -2.440 -0.106", "H 1.113 -3.639 0.815", "H -1.763 3.481 -1.148", "H -0.619 2.424 -1.066"], "saddle 1": ["O -0.030 1.080 1.621", "Ga -1.205 0.119 0.555", "O -2.650 0.923 -0.244", "O -0.496 -1.373 -0.349", "N -2.178 -0.855 2.060", "O 2.835 0.858 -0.738", "P 1.615 0.895 -1.776", "O 2.118 1.550 -3.021", "O 1.287 -0.642 -2.090", "O 0.394 1.493 -1.099", "O 2.328 -0.269 1.600", "O 1.296 -2.796 1.084", "O -1.666 2.495 -2.453", "H 0.376 1.722 1.013", "H -2.403 1.488 -1.001", "H -1.202 -1.908 -0.743", "H -2.886 -1.504 1.703", "H -1.530 -1.404 2.633", "H 2.643 0.401 0.141", "H 1.455 0.182 1.737", "H 0.586 -0.999 -1.453", "H -2.658 -0.204 2.689", "H 2.084 -1.212 1.449", "H 1.814 -3.327 0.460", "H 0.602 -2.351 0.530", "H -1.701 3.449 -2.291", "H -0.826 2.188 -2.016"], "intermediate 1": ["O -1.429 0.505 2.869", "Ga 0.202 1.418 -0.191", "O -0.558 2.445 1.146", "O 1.215 2.263 -1.487", "N -1.235 0.403 -1.114", "O 2.756 -1.691 1.408", "P 1.376 -1.113 1.311", "O 0.888 -0.825 2.817", "O 1.431 0.296 0.615", "O 0.335 -1.983 0.615", "O 2.291 0.154 -2.849", "O -2.225 -1.372 1.006", "O 0.421 -1.820 -2.138", "H -1.199 1.273 2.288", "H -1.240 3.046 0.808", "H 0.692 2.862 -2.041", "H -0.812 -0.333 -1.706", "H -1.808 1.009 -1.707", "H 1.944 0.964 -2.392", "H 0.021 -0.322 2.877", "H 0.460 -1.937 -1.157", "H 3.164 0.003 -2.457", "H -1.887 -0.128 2.270", "H -1.292 -1.710 0.887", "H -2.790 -2.150 1.116", "H 1.135 -1.178 -2.352", "H -1.854 -0.080 -0.445"], "saddle 2": ["O 1.097 2.171 0.639", "Ga -0.829 -0.657 -0.280", "O -1.105 -2.433 -0.703", "O 0.764 0.040 -0.971", "N -1.014 -0.537 -3.275", "O 1.295 0.644 2.705", "P 0.485 -0.715 2.667", "O 1.507 -1.835 2.196", "O -0.622 -0.568 1.607", "O -0.014 -1.071 4.022", "O -2.282 0.492 -0.433", "O -1.573 2.869 0.625", "O 2.804 -1.330 -0.008", "H -1.953 2.900 1.516", "H -1.333 -2.935 0.093", "H 0.606 0.073 -1.931", "H -1.894 -1.056 -3.231", "H -1.211 0.321 -3.796", "H 1.218 1.251 1.882", "H 2.032 -1.633 1.352", "H -0.388 -1.093 -3.863", "H 0.171 2.518 0.678", "H -2.556 0.606 -1.354", "H -1.887 2.003 0.241", "H 1.052 1.476 -0.068", "H 2.094 -0.788 -0.463", "H 3.535 -0.714 0.152"], "the products' complex": ["O 1.449 -2.907 0.541", "Ga 0.319 -1.622 -0.171", "O 0.142 -1.581 -2.022", "O -1.416 -1.902 0.434", "N -1.084 0.932 -2.287", "O 1.787 0.671 2.586", "P 0.869 1.092 1.463", "O 1.089 2.497 0.937", "O -0.624 0.976 2.071", "O 0.917 0.105 0.251", "O -2.496 0.510 0.175", "O 1.732 -2.013 3.170", "O 0.778 2.959 -1.658", "H 2.334 -2.866 0.149", "H 0.999 -1.622 -2.472", "H -1.434 -2.151 1.370", "H -0.601 0.002 -2.338", "H -1.602 1.115 -3.151", "H -0.379 1.688 -2.122", "H -1.738 0.899 -1.479", "H 1.750 -1.040 2.996", "H -2.234 -0.452 0.269", "H -3.440 0.564 0.385", "H -1.343 0.952 1.387", "H 1.661 -2.403 2.269", "H 1.642 2.813 -2.071", "H 0.923 2.783 -0.682"]}, "run_times": ["search by a learned potential (OrbMol-v2) plus a model of solvation (27 atoms): 828 s on 32 vCPUs (AMD EPYC).", "convergence of saddles, with the descents to their ends, by B3LYP-D4 in C-PCM water, in PySCF, 3 runs (27 atoms): 485 to 696 s each on 16 vCPUs (AMD EPYC).", "relaxation of the lowest candidates by B3LYP-D4 in C-PCM water, in PySCF, 4 runs (27 atoms): 149 to 597 s each on 16 vCPUs (AMD EPYC, Intel Xeon).", "search by a learned potential (OrbMol-v2) plus a model of solvation, 5 runs (14 to 27 atoms): 140 to 1,129 s each on 16 vCPUs (AMD EPYC, Intel Xeon).", "vibrations by B3LYP-D4 in C-PCM water, in PySCF, 6 runs (27 atoms): 450 to 862 s each on 32 vCPUs (AMD EPYC, Intel Xeon).", "def2-TZVPD single points in PySCF, in four functionals in SMD water, and in ωB97M-V also in C-PCM and a vacuum, 7 runs (27 atoms): 572 to 729 s each on 8 vCPUs (AMD EPYC).", "search by a learned potential (OrbMol-v2) plus a model of solvation, 3 runs (4 to 10 atoms): 14 to 221 s each on 4 vCPUs (AMD EPYC).", "relaxation of the lowest candidates by B3LYP-D4 in C-PCM water, in PySCF, 5 runs (4 to 17 atoms): 19 to 276 s each on 4 vCPUs (AMD EPYC, Intel Xeon).", "vibrations by B3LYP-D4 in C-PCM water, in PySCF, 3 runs (4 to 10 atoms): 12 to 141 s each on 4 vCPUs (AMD EPYC).", "vibrations by B3LYP-D4 in C-PCM water, in PySCF, 3 runs (14 to 17 atoms): 165 to 213 s each on 16 vCPUs (AMD EPYC).", "def2-TZVPD single points in PySCF, in four functionals in SMD water, and in ωB97M-V also in C-PCM and a vacuum, 6 runs (4 to 17 atoms): 14 to 323 s each on 4 vCPUs (AMD EPYC, Intel Xeon).", "relaxation of the lowest candidates by B3LYP-D4 in C-PCM water, in PySCF (14 atoms): 170 s on 8 vCPUs (AMD EPYC)."]}